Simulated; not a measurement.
{"formula": "YbFe6Ge6", "space_group": "P6/mmm", "property": "optical response and colour of a metal", "method": {"name": "r²SCAN", "program": "dft", "known_error": "In our tests on 21 metals, its reflectance near 633 nm missed the measured one by 4 percentage points in the median, but by 19 to 28 in copper, TiN and AuAl₂, and in an earlier test by 38 in VN."}, "notes": ["The spectrum is that of independent particles, without local fields or spin–orbit coupling. The free electrons' damping isn't calculated, but taken as 0.1 eV. The transitions between bands are smeared by 0.1 eV, and their lifetimes, which would smooth peaks and dips, are left out.", "A reflectance is a flat surface's at normal incidence, and the colour is that of its mirror reflection in daylight. They and ε are means over polarisations. The film is free-standing and has that mean ε, and the sunlight is AM1.5G. The sphere is far smaller than the wavelength, and a value for a range is a mean over photon energy. The dip is the lowest clear local minimum from 390 to 750 nm, and its place is only rough.", "These are the figures of the magnetic order that is given, and can change much with that order. The plasma energy and colour can be far off if the moments are false. Correlation, which makes the electrons of a narrow f band heavier, is left out, so the real plasma energies are probably lower. r²SCAN misplaces the f levels of Yb, so the transitions from or to them are unreliable.", "The lowest plasmon is taken as the first energy at which ε₁ rises through zero with an ε₂ under 2, or under 5 if that zero is sharp. The strongest peak of energy loss can lie far higher. Over 8 eV ε₁ often grazes zero, so the plasmon can be many eV wide, and another zero could have counted. Its energy hasn't been tested against measurement.", "The remaining notes are on the crystal's structure and ground state.", "r²SCAN binds trivalent Yb too weakly, by about 0.6 eV for each Yb atom beyond its usual error, and divalent YbCl₂ by 0.4, in our tests against measurement. It also puts Yb's filled 4f levels too high, which narrows the gap of a compound of divalent Yb or closes it.", "r²SCAN can give a metal moments that are too large, or that the real one lacks, and can choose the wrong order."], "values": {"unscreened_plasma_energy_of_free_electrons_eV": 1.7, "least_unscreened_plasma_energy_over_polarisations_eV": 1.62, "polarisation_of_plasmon_and_onset": "none, as they are those of the mean ε", "lowest_plasmon_eV": 18.43, "interband_onset_eV": null, "reflectance_percent": {"450 nm": 46, "550 nm": 51, "633 nm": 52, "650 nm": 52}, "permittivity_at_633_nm": {"ε1": 6.0, "ε2": 22}, "dip_in_reflectance": {"wavelength_nm": 440, "reflectance_percent": 46}, "interband_ε2": {"0.5 eV": 60, "0.75 eV": 51, "1 eV": 37, "1.25 eV": 30, "1.5 eV": 29, "2 eV": 22, "3 eV": 17, "5 eV": 12}, "colour_CIELAB": {"L*": 77, "a*": -1, "b*": 4, "C*": 5}, "sunlight_absorbed_by_an_opaque_piece_percent": 46, "daylight_through_a_10_nm_film_percent": 22, "width_of_hyperbolic_range_eV": 0.0, "absorption_of_a_small_sphere_in_water_um2_per_um3": {"400 to 700 nm": 12, "700 to 1350 nm": 4.4}, "mean_interband_ε2_from_800_to_2500_nm": 40}, "structure": {"cell": {"a": 5.109, "c": 8.147}, "sites": [["Yb", "1a", 0, 0, 0], ["Fe", "6i", 0.5, 0, 0.2502], ["Ge", "2c", "1/3", "2/3", 0], ["Ge", "2d", "1/3", "2/3", 0.5], ["Ge", "2e", 0, 0, 0.3455]], "relaxed_in": "r²SCAN", "starting_structure": "a calculated one from the Materials Project"}, "ground_state": {"method": "r²SCAN", "program": "dft", "energy_above_hull_meV_per_atom": 0, "magnetic_order": "antiferromagnetic"}, "notes_on_the_results": {"notes": ["The free electrons' plasma energy is 1.70 eV (1.7 across c and 1.6 along c). The mean ε₁ first rises through zero at 0.13 eV, but with an ε₂ of 139 that is too damped to count as a plasmon. The lowest zero that is sharp, or has little loss, is the plasmon at 18.43 eV.", "The mean ε₂ of the transitions between bands is already over 1 at 0.3 eV, the lowest energy that is looked at, so no onset is given. A clear window, in which it stays under 1 just above the plasmon, is looked for only where the plasmon lies under 5 eV.", "At 633 nm, depending on the polarisation, it reflects 50% across c and 56% along c, a contrast of 6 points.", "The absorption of a small sphere of it in water has no strong, clear peak between 0.5 and 5 eV, but rises to 44 μm² per μm³ by 5 eV. The sphere's plasmon needs ε₁ near −3.5 and a small ε₂.", "From 2.25 eV to 2.47 eV, ε₁ is negative for one polarisation and positive for another, and that is the widest of several such stretches. But to count as hyperbolic it has to be larger in size than ε₂ in both, and no such range is 0.05 eV wide. Within that stretch it comes nearest at 2.36 eV, where ε is 4.8 + 19i across c and −0.87 + 21i along c.", "The remaining notes are on the crystal's structure and ground state.", "Spin–orbit coupling takes the ground state's density of states at the Fermi level from 0.26 to 0.33 per eV per atom."]}, "run_times": {"this_property": ["r²SCAN single point with independent-particle optics (13 atoms, 600 k-points, 92 empty bands, spin-polarised): 2.7 h on 16 vCPUs (AMD EPYC)."]}}